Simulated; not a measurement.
{"formula": "LiEuPS4", "space_group": "I4_1/acd", "property": "magnetic ground state among collinear orders", "method": {"name": "r²SCAN", "program": "dft", "known_error": "On compounds whose moments are Eu's in our tests, it told rightly whether a magnet has a net moment or is an antiferromagnet in 40 of 65, gave a net moment to 25 of the 51 antiferromagnets, and gave moments to all 6 that have no magnetic order. Its competing phases and elements may have used any of our builds. Put on one zero, their energies agreed within 0.13 meV per atom in nine of ten, but about one magnetic run in fifty ended in another state."}, "notes": ["The moments are spins alone, and a site's is that within a sphere whose radius is about 0.4 of its atom's shortest bond.", "A label such as Eu1 counts that element's sites, in the structure's order.", "r²SCAN can make the volume of a compound of divalent Eu 5% too small.", "r²SCAN puts europium's filled 4f states too high, so the real gap may be much wider than r²SCAN's."], "caution": "Some of these results are doubtful; see the notes after them.", "values": {"magnetic_order": "ferromagnetic", "kind_of_order_is_decided_in_this_method": false, "net_moment_μB_per_formula_unit": 7.0, "magnetisation_T": 0.5, "site_moments_μB": {"Eu1": 6.88, "Eu2": 6.89}, "list_of_orders": [{"order": "parallel spins", "energy_meV_per_magnetic_atom": 0}, {"order": "spins opposed in half of the Eu1–Eu2 pairs at 4.98 Å and none at 5.73 Å", "energy_meV_per_magnetic_atom": 0.1}, {"order": "spins opposed in all of the Eu1–Eu2 pairs at 4.98 Å and none at 5.73 Å", "energy_meV_per_magnetic_atom": 0.2}, {"order": "spins opposed in 1/4 of the Eu1–Eu2 pairs at 4.98 Å and 1/4 at 5.73 Å", "energy_meV_per_magnetic_atom": 0.3}]}, "structure": {"origin_choice": 2, "cell": {"a": 11.451, "c": 19.928}, "sites": [["Li", "16e", 0.2168, 0, 0.25], ["Eu", "8a", 0, 0.25, 0.375], ["Eu", "8b", 0, 0.25, 0.125], ["P", "16e", 0.4658, 0, 0.25], ["S", "32g", 0.0669, 0.0027, 0.3347], ["S", "32g", 0.101, 0.1162, 0.5025]], "relaxed_in": "r²SCAN", "starting_structure": "a measured one from the Crystallography Open Database"}, "ground_state": {"method": "r²SCAN", "program": "dft", "energy_above_hull_meV_per_atom": 0}, "notes_on_the_results": {"notes": ["By their coarse meshes of k-points, the list's energies can be several meV off.", "The lowest orders that were compared lie within 1 meV per magnetic atom of each other, so in this method the crystal would order only below about 10 K, if at all, unless other pairs of spins couple more strongly.", "The magnetic order is undecided, since the lowest states are too close to rank with confidence. One of them has opposed spins and no net moment, and the values are for another.", "This is the lowest state found from 17 collinear starts. The list's distances and energies, per Eu, are from rougher runs with fewer k-points, on the structure relaxed from parallel spins. With the full k-points, and relaxed only where that promised a gain, the best other state of short period (spins opposed in all of the pairs at 4.98 Å and none at 5.73 Å) lies 0.2 meV per Eu higher. An order that turns over less often, as with two layers up and two down, or unevenly, as with one spin in four, lies closer to parallel spins, at +0.1 meV per Eu with the full k-points, but isn't counted as the best other state. In the rougher runs, an opposed order at +0.7 meV per Eu has a gap in r²SCAN that is 0.05 eV wider than parallel spins'. The list leaves out further states, from +0.4 up."]}}